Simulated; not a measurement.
{"property": "how strain changes a hop's barrier", "host": "wurtzite ZnO", "formula": "ZnO", "defect": "an interstitial Au", "symbol": "Au_i", "method": "Plane-wave PAW DFT, in a supercell of 140 sites with one k-point away from Γ, Gaussian smearing of 0.01 eV and no symmetry, at 0 K and without vibrations, dispersion or spin–orbit coupling. The starts are the lowest form and the highest saddle of the lowest path for long-range travel that a search with elastic bands had found in r²SCAN, without strain and with an older build. r²SCAN relaxed the atoms to 0.005 eV/Å without strain, and to 0.01 at each strain of the series. The saddle, to twice those forces, came from a minimum-mode search that tested its curvature and order once but not its ends, and was mostly followed by relaxations across that mode and our own Newton steps along it. HSE06 and PBEsol each moved the atoms again, without strain. Each method has its own lattice and elastic constants, and its cutoff's middle is 570 eV in r²SCAN, 510 eV in HSE06 and 510 eV in PBEsol. Each relaxed cell was searched for lower electronic states. A strained one starts from the unstrained structure and magnetic order, so another form may come lower under strain. Dipoles come from the stress less the perfect supercell's, averaged over the defect's own symmetry. Charged formation energies have Kumagai and Oba's correction, with r²SCAN's static permittivity and its slope in the strain. Their dipoles take the band edge's own slope, in place of the program's estimated offset. A barrier is a plain difference of energies.", "known_error": "This kind missed its check against measurements. The main methods missed five measured migration volumes, all small, by 93% of their mean size on average. Only one was in a host with a gap, germanium, where r²SCAN has the right sign but over twice the size. No saddle's anisotropy was checked. A migration volume can depend on the supercell's size, mostly in oxides and Ge. In r²SCAN a larger supercell changed 13 of 77 migration volumes by over 10% and 0.5 Å³, with a median of 19% among those. Ten of them were among the 32 in oxides, and two among the five in Ge.", "definitions": "Strain and stress are positive in tension. The conventional cell's a lies along x and its b in the plane of x and y, and tensors are listed as xx, yy, zz, yz, xz and xy. The elastic dipole is minus the formation energy's slope in the strain, with the atoms' chemical potentials fixed. The relaxation volume is that energy's slope in the pressure, where 1 Å³ is 6.24 meV/GPa. It's the crystal's change of volume at a fixed number of sites. An atom's listed neighbours are only its nearest, and may leave out bonds that are over about a tenth longer. A charged defect's values depend on where its electrons go, and have the Fermi level tied to the valence band's top unless they name the conduction band. Where a strain splits either edge, dipoles and slopes take its mean. The barrier is the saddle's energy over the lowest form's, which needn't lie beside it, and leaves out the defect's formation. The migration dipole is the saddle's less the mean over the lowest form's orientations, and a positive migration volume means that pressure raises the barrier. Under biaxial strain the crystal is a film on the named plane with a free face, and under uniaxial stress a bar along the named direction with free sides, both by linear elasticity. Slopes are for the printed orientation under each equivalent plane or direction. The series takes at each sign the one that lowers the energy most, as if the defect could turn, and does so for the form and the saddle separately, so it gives the easiest copy of this hop, which needn't be enough for long-range travel. The barrier's slopes hold only while a strain splits the lowest form's orientations by less than kT.", "notes": ["Another form lay within 0.15 eV of the lowest, and could fall below it under strain.", "This charge needn't be the stable one at a given Fermi level.", "At a biaxial strain of +2% in r²SCAN, the saddle may have changed its form, as an atom moved 0.42 Å."], "host_crystal": {"space_group": "P6_3mc", "a_b_c_Å": {"r²SCAN": [3.236, 3.236, 5.211], "HSE06": [3.249, 3.249, 5.221], "PBEsol": [3.23, 3.23, 5.213]}, "volume_per_atom_Å3": {"r²SCAN": 11.81, "HSE06": 11.94, "PBEsol": 11.77}, "bulk_modulus_GPa": {"r²SCAN": 150, "HSE06": 145, "PBEsol": 145}, "elastic_constants_in_r²SCAN_GPa": {"C11": 210, "C12": 130, "C13": 113, "C33": 222, "C44": 38, "C66": 40}, "band_gap_eV": {"r²SCAN": 1.26, "HSE06": 2.52, "PBEsol": 0.72}, "gap_under_pressure_meV_per_GPa": {"r²SCAN": 10.3, "HSE06": 16.1, "PBEsol": 9.9}}, "lowest_form": {"charge": 1, "net_spin_μB": 0, "structure_in_r²SCAN": {"point_group_within_0.1_Å": "m", "in_words": "One Au lies between the sites, with 2 O at 1.99 to 2.01 Å, 2 Zn at 2.41 to 2.53 Å and 2 Zn at 2.76 Å. One Zn lies between the sites, with 2 O at 1.86 to 1.87 Å, 1 O at 2.15 Å, 1 Au at 2.41 Å and 2 Zn at 2.61 to 2.62 Å. A site of Zn, which in the perfect crystal has 4 neighbours at a mean 1.97 Å, is empty, with 3 O at 2.29 to 2.32 Å and 1 O at 2.52 Å from its middle. The host's other largest moves are O by 0.54 Å, Zn by 0.40 Å, Zn by 0.39 Å and O by 0.38 Å.", "nearest_atoms_Å": ["Zn 0.68 -0.40 -0.96", "Au -0.70 0.41 0.84", "O 1.91 0.99 -0.75", "O 0.10 -2.16 -0.77", "O 0.05 -0.03 2.63", "O -1.83 1.07 -0.69", "O 0.12 -0.06 -3.00", "Zn -1.83 1.06 3.01", "Zn 0.00 -2.13 -2.80", "Zn 1.84 1.07 -2.77", "Zn -3.33 -0.03 0.12", "Zn -1.65 2.91 0.14"]}, "Bader_charges_and_volumes_in_r²SCAN": "Au +0.30 e and 20.0 Å³; Zn +1.18 e and 10.4 Å³; the perfect host's O -1.29 e and 13.1 Å³; the perfect host's Zn +1.29 e and 10.5 Å³", "elastic_dipole_eV": {"r²SCAN": [21.8, 20.0, 20.8, 1.3, -2.2, -1.5], "HSE06": [21.5, 19.7, 20.3, 1.3, -2.3, -1.5], "PBEsol": [20.9, 19.1, 19.9, 1.2, -2.1, -1.5]}, "relaxation_volume_Å3": {"r²SCAN": 22.2, "HSE06": 22.6, "PBEsol": 22.0}, "relaxation_volume_with_the_Fermi_level_at_the_conduction_band_Å3": {"r²SCAN": 23.9, "HSE06": 25.2, "PBEsol": 23.6}}, "saddle": {"charge": 1, "net_spin_μB": 0, "structure_in_r²SCAN": {"point_group_within_0.1_Å": "1", "in_words": "One Au lies between the sites, with 1 O at 1.95 Å, 2 Zn at 2.44 to 2.46 Å and 2 Zn at 2.80 to 2.81 Å. One O lies between the sites, with 2 Zn at 1.90 to 1.94 Å and 1 Au at 1.95 Å. A site of O, which in the perfect crystal has 4 neighbours at a mean 1.97 Å, is empty, with 2 Zn at 2.22 to 2.35 Å and 2 Zn at 2.76 to 2.83 Å from its middle. The host's other largest moves are Zn by 0.86 Å, Zn by 0.80 Å and Zn by 0.40 Å.", "nearest_atoms_Å": ["O -0.81 0.30 0.38", "Au 0.88 -0.14 -0.49", "Zn -1.91 -1.18 0.82", "Zn -0.17 2.06 0.90", "Zn 2.11 -1.54 1.09", "Zn -0.16 -0.15 -2.72", "Zn 3.27 -0.14 -1.97"]}, "Bader_charges_and_volumes_in_r²SCAN": "Au +0.26 e and 20.2 Å³; O -1.08 e and 12.3 Å³", "elastic_dipole_eV": {"r²SCAN": [21.7, 22.0, 18.4, 0.2, -0.5, -1.0], "HSE06": [21.4, 21.5, 17.9, 0.1, -0.7, -1.2], "PBEsol": [20.8, 21.0, 17.9, 0.2, -0.2, -0.9]}, "relaxation_volume_Å3": {"r²SCAN": 22.0, "HSE06": 22.3, "PBEsol": 21.9}, "relaxation_volume_with_the_Fermi_level_at_the_conduction_band_Å3": {"r²SCAN": 23.7, "HSE06": 24.9, "PBEsol": 23.5}}, "hop": {"largest_moves_between_its_ends": "Au by (-0.9, -0.6, -1.2) Å, Zn by (-0.6, 0.4, -0.9) Å and Zn by (0.2, 0.8, -0.4) Å", "barrier_eV": {"r²SCAN": 1.04, "HSE06": 1.09, "PBEsol": 1.01}, "migration_dipole_eV": {"r²SCAN": [0.8, 1.1, -2.4, 0.2, -0.5, -1.0], "HSE06": [0.9, 1.0, -2.4, 0.1, -0.7, -1.2], "PBEsol": [0.8, 1.0, -1.9, 0.2, -0.2, -0.9]}, "migration_volume_Å3": {"r²SCAN": -0.2, "HSE06": -0.3, "PBEsol": -0.1}, "slopes_of_the_barrier": {"meV_per_%_of_biaxial_strain": {"(0 0 1)": {"r²SCAN": -44, "HSE06": -41, "PBEsol": -37}}, "meV_per_%_of_strain_under_uniaxial_stress": {"[1 0 0]": {"r²SCAN": -9, "HSE06": -11, "PBEsol": -9}, "[1 1 0]": {"r²SCAN": 0, "HSE06": 2, "PBEsol": 2}, "[0 1 0]": {"r²SCAN": -25, "HSE06": -26, "PBEsol": -23}}}, "classical_rates_with_an_assumed_prefactor_of_1e13_per_s": {"at_400_°C": {"log10_of_hops_per_s": {"r²SCAN": 5.2, "HSE06": 4.8, "PBEsol": 5.5}, "factor_at_1_GPa_of_pressure": {"r²SCAN": 1.0, "HSE06": 1.0, "PBEsol": 1.0}, "range_of_the_methods_in_decades": 0.6}}}, "agreement_of_the_methods": "Each of the defect's volumes and slopes has 3 methods. Of the 7 that aren't close to zero, they agree on every sign, and their range is a median 6% of the largest size.", "series_in_r²SCAN": {"hydrostatic_pressure": {"volume_change_%": [-1.5, 0.0, 1.5], "pressure_GPa": [2.33, 0.0, -2.17], "lowest_form": {"mean_distance_from_Au_to_its_2_nearest_O_Å": [1.997, 1.999, 2.002]}, "saddle": {"mean_distance_from_Au_to_its_1_nearest_O_Å": [1.95, 1.953, 1.956]}, "barrier_eV": [1.035, 1.037, 1.04]}, "biaxial_strain_on_(0 0 1)": {"strain_%": [-2.0, -1.0, 0.0, 1.0, 2.0], "stress_GPa": [-4.6, -2.27, 0.0, 2.19, 4.27], "volume_change_per_unit_strain": 0.98, "lowest_form": {"mean_distance_from_Au_to_its_2_nearest_O_Å": [2.003, 2.0, 1.999, 1.999, 1.999]}, "saddle": {"mean_distance_from_Au_to_its_1_nearest_O_Å": [1.946, 1.949, 1.953, 1.957, 1.974]}, "barrier_eV": [1.15, 1.087, 1.037, 1.0, 0.976]}, "uniaxial_stress_along_[1 0 0]_unless_another_is_named": {"strain_%": [-1.0, 0.0, 1.0], "stress_GPa": [-1.21, 0.0, 1.18], "volume_change_per_unit_strain": 0.26, "lowest_form": {"direction": ["[1 1 0]", null, "[1 0 0]"], "mean_distance_from_Au_to_its_2_nearest_O_Å": [1.999, 1.999, 1.999]}, "saddle": {"direction": ["[1 1 0]", null, "[0 1 0]"], "mean_distance_from_Au_to_its_1_nearest_O_Å": [1.95, 1.953, 1.952]}, "barrier_eV": [1.061, 1.037, 1.024]}}, "run_times": ["r²SCAN relaxation and search for lower states of the perfect supercell, in the DFT code (140 atoms): 112 s on 8 vCPUs (AMD EPYC).", "r²SCAN relaxation and search for lower states, in the DFT code (141 atoms): 255 s on 8 vCPUs (Intel Xeon).", "r²SCAN relaxations and searches for lower states under strain of the perfect supercell, in the DFT code, 5 runs (140 atoms): 156 to 310 s each on 8 vCPUs (AMD EPYC).", "r²SCAN relaxations and searches for lower states under strain, in the DFT code (141 atoms): 4,040 s on 8 vCPUs (Intel Xeon).", "r²SCAN saddle search and search for lower states, in the DFT code (141 atoms): 941 s on 8 vCPUs (Intel Xeon).", "r²SCAN saddle searches and searches for lower states under strain, in the DFT code (141 atoms): 2,307 s on 8 vCPUs (Intel Xeon).", "HSE06 relaxation and search for lower states of the perfect supercell, in the DFT code (140 atoms): 24 s on one H200.", "HSE06 relaxation and search for lower states, in the DFT code (141 atoms): 26 s on one H100.", "HSE06 saddle search and search for lower states, in the DFT code (141 atoms): 36 s on one H100.", "PBEsol relaxation and search for lower states of the perfect supercell, in the DFT code (140 atoms): 54 s on 8 vCPUs (AMD EPYC).", "PBEsol relaxation and search for lower states, in the DFT code (141 atoms): 116 s on 8 vCPUs (AMD EPYC 9755).", "PBEsol saddle search and search for lower states, in the DFT code (141 atoms): 226 s on 8 vCPUs (AMD EPYC 9755)."]}